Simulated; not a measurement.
{"formula": "GdBiF6", "space_group": "Amm2", "property": "relaxed structure and formation energy", "method": {"name": "r²SCAN", "program": "dft", "known_error": "On oxides and halides in our tests, it missed measured formation enthalpies by 0.07 eV per atom and volumes by 1% on average. Its competing phases and elements may have used any of our builds. Put on one zero, their energies agreed within 0.13 meV per atom in nine of ten, but about one magnetic run in fifty ended in another state."}, "notes": ["A learned potential took the relaxation's first steps, and DFT finished it. No distortion of lower symmetry was looked for, except any that an order of spins or orbitals brings, so the crystal may be unstable against one.", "The values with spin–orbit coupling rest on a further run, with no atom moved and the spins started along c. All the others leave it out. In our tests on four compounds of Pb, formation energies lay 0.12 eV per atom below measured enthalpies on average without the coupling, and 0.03 below with it.", "The hull is built from a list of measured and predicted phases of these elements, in the same method. Most of those were relaxed by a learned potential and then loosely by DFT, which in a few left the potential's cell as it was.", "Without spin–orbit coupling, which lowers free atoms of Tl, Pb, Bi and Po, the cohesive energy is too high.", "A label such as F1 counts that element's sites, in the structure's order.", "The formation energy is relative to ferromagnetic hcp Gd, rhombohedral Bi and F₂ molecules.", "Our list of phases has no other structure of this formula, so none was compared.", "Without spin–orbit coupling, the gap in r²SCAN of a compound of Pb, Bi or Po can be far wider than the real one, as it is in PbTe and Bi₂Te₃.", "With spin–orbit coupling a gap in r²SCAN is usually too narrow, so it needn't be nearer the real one than the gap without.", "r²SCAN can choose the wrong magnetic order, or give one to a crystal that really has none."], "caution": "Some of these results are doubtful; see the notes after them.", "values": {"formation_energy_eV_per_atom": -3.49, "energy_above_hull_meV_per_atom": 22, "cohesive_energy_eV_per_atom": 4.94, "band_gap_eV": 5.34, "gap_is_direct": false, "least_direct_gap_eV": 5.39, "density_g_per_cm3": 7.66, "volume_Å3_per_atom": 13.01, "magnetic_order": "ferromagnetic", "kind_of_order_is_decided_in_this_method": false, "net_moment_μB_per_formula_unit": 7.0, "formation_energy_with_spin_orbit_eV_per_atom": -3.411, "band_gap_with_spin_orbit_eV": 4.54, "dimensions_of_bonding": 3, "is_polar": true, "nearest_neighbours_Å": {"Bi–F": 2.27, "Gd–F": 2.34}, "neighbours": {"Gd": "9 F at 2.34 to 2.44 Å", "Bi": "9 F at 2.27 to 2.49 Å", "F1": "3 Gd (1 at 2.34 and 2 at 2.44 Å)", "F2": "3 Bi (1 at 2.27 and 2 at 2.49 Å)", "F3": "2 Gd at 2.37 Å and 1 Bi at 2.41 Å", "F4": "1 Gd at 2.35 Å and 2 Bi at 2.40 Å"}, "shortest_distances_of_other_pairs_Å": {"Gd–Gd": 3.74, "Bi–Bi": 3.74}, "lowest_mixture_of_other_formulas": [{"formula": "BiF3", "space_group": "Pnma", "share_of_atoms": 0.5, "formation_energy_eV_per_atom": -2.612, "structure_is_from": "the Materials Project"}, {"formula": "GdF3", "space_group": "Pnma", "share_of_atoms": 0.5, "formation_energy_eV_per_atom": -4.412, "structure_is_by_analogy": true}], "energy_above_that_mixture_meV_per_atom": 22}, "structure": {"cell": {"a": 7.125, "b": 3.736, "c": 7.821}, "sites": [["Gd", "2a", 0, 0, 0], ["Bi", "2b", 0.5, 0, 0.5054], ["F", "2a", 0, 0, 0.2988], ["F", "2b", 0.5, 0, 0.215], ["F", "4c", 0.1765, 0, 0.5939], ["F", "4c", 0.3157, 0, 0.9122]], "relaxed_in": "r²SCAN", "before_relaxation": {"source": "a calculated one, made by putting other elements into a structure from the Materials Project or the Crystallography Open Database and relaxing it with the learned potential PET-OMat", "space_group": "Amm2", "cell": {"a": 7.158, "b": 3.78, "c": 7.98}, "sites": [["Gd", "2a", 0, 0, 0], ["Bi", "2b", 0.5, 0, 0.496], ["F", "2a", 0, 0, 0.2947], ["F", "2b", 0.5, 0, 0.2076], ["F", "4c", 0.1777, 0, 0.5877], ["F", "4c", 0.3146, 0, 0.9083]]}}, "notes_on_the_results": {"notes": ["The lowest orders that were compared lie within 1 meV per magnetic atom of each other, so in this method the crystal would order only below about 10 K, if at all, unless other pairs of spins couple more strongly.", "Through its 9 F, Gd shares faces with 2 Gd, edges with 4 Bi, and corners with 4 Gd. Through its 9 F, Bi shares faces with 2 Bi, edges with 4 Gd, and corners with 4 Bi.", "The magnetic order is undecided, since the lowest states are too close to rank with confidence.", "The band gap runs from the top of the valence bands at a point near k = (0.49, 0.56, 0) in the majority spin to the bottom of the conduction bands at the zone-boundary point k = (0, 0, 1) in the other. The least direct gap within one spin lies at the zone-boundary point k = (0.5, 0, 1). Here k is in the reciprocal axes of the conventional cell."]}, "run_times": {"relaxation_and_ground_state": ["r²SCAN single point, 11 runs (spin-polarised): from 6 s (8 atoms, 108 k-points, light settings) to 27 s (8 atoms, 384 k-points) on 4 vCPUs, summing to 2.5 min.", "r²SCAN single point, 2 runs (spin-polarised): 8 s (16 atoms, 192 k-points) and 9 s (32 atoms, 36 k-points, light settings) on 16 vCPUs (AMD EPYC).", "r²SCAN relaxation (8 atoms, 108 k-points, spin-polarised, 6 steps): 18 s on 4 vCPUs (AMD EPYC).", "r²SCAN single point with band energies (8 atoms, 384 k-points, bands at 119 k-points, spin-polarised): 12 s on 16 vCPUs (AMD EPYC).", "r²SCAN single point with band energies, 3 runs (8 atoms, spin-polarised): from 13 s (72 k-points, bands at 15 k-points) to 39 s (384 k-points, bands at 55 k-points) on 4 vCPUs (AMD EPYC), summing to 84 s.", "r²SCAN+SOC single point with band energies (8 atoms, 72 k-points, bands at 15 k-points): 12 s on 4 vCPUs (AMD EPYC).", "r²SCAN+SOC single point with band energies (8 atoms, 72 k-points, with a search for the band edges over many further k-points): 6 s on 16 vCPUs (AMD EPYC).", "Together these used 27 vCPU-minutes."]}}